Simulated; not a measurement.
{"material": "HfRh₃ on AlN(0001)", "family": "contacts to nitride semiconductors", "design": {"semiconductor": "AlN", "face": "(0001)", "contact": "HfRh3"}, "name": "HfRh₃ on AlN(0001)", "semiconductor": "AlN", "semiconductor_face": "(0001)", "contact": "HfRh3", "contact_structure": "relaxed from COD 1537856", "contact_space_group": "Pm-3m", "spin": "none, so any magnetic order is left out", "terminating_element": null, "segregated_element": null, "method": "Periodic cells of alternating semiconductor and contact, each with two interfaces and its own orientation of the contact, which takes the strain. The learned potential PET-MAD chose each cell's endings and arrangement. Our DFT code then relaxed all but the semiconductor's middle in r²SCAN (PAW, 480 eV). A barrier joins r²SCAN's Fermi level to the bulk's HSE06 band edges through the electrostatic potential in that middle, with spin–orbit coupling in the valence edge. It is the named face's, and the interface energy is the mean of that face's and the opposite one's. The interface energy is against the bulk semiconductor and the strained contact, whose strain energy is the learned potential's, at the chemical potentials given, which are in the middle of any range that is left free, and against the pure element for any added atoms. That with no reservoir has each cell at the potentials that favour it least, of those that the two crystals allow. A relaxation has settled once its forces are under 0.12 eV/Å and the next step promises under 0.03 eV, or once they are under 0.35 eV/Å and two steps have gained under 0.03 eV.", "check_against_measurements": {"summary": "This method failed its comparison with measurements on such contacts. Against published electron barriers of 13 contacts on GaN and AlN, it was 1.16 eV off (root mean square), though studies of n-type and p-type layers differ by more than that among themselves. Within one study, the difference between two contacts was 1.00 eV off, which is worse than the 0.42 eV of predicting none. AlGaN₂, BN, most compounds and interface energies are unchecked. That comparison came before the search was made to favour stoichiometric faces, and a rerun of most of its cases was still worse than predicting none. The calculated gaps of GaN and AlN are 3.15 and 5.61 eV, against a measured 3.43 (Liu et al., MRS Proceedings) and 6.02 (Physical Review B 82, 075208, 2010). So these values are this method's, and aren't known to be a real contact's.", "properties": {}}, "notes": ["on this polar face the barrier is rough, as the potential's slope in the semiconductor's middle is followed in a straight line to the face", "every interface is clean and at 0 K; the search lets the outer 3 to 4 Å of each crystal mix, which for a reactive metal can take up most or all of the contact, as that may be only 11 Å thick", "the search is short and can miss the lowest arrangement, and the barriers have no image lowering or band bending", "the k-mesh is shifted to leave out the zone's centre, so states at a band's very edge aren't sampled; a negative barrier means that the Fermi level lies in the band, and its size is rough", "VASP supplied the band edges' small steps from the k-mesh to the true extrema, and the spin–orbit shift", "in choosing the cells, any more or less N than a stoichiometric face has was priced at whichever end of the semiconductor's range of chemical potentials favours it least", "the search could add or remove outer atoms, so the element that meets the contact needn't be the one that usually ends this face"], "electron_barrier_eV": 3.09, "hole_barrier_eV": 2.52, "hse06_band_gap_eV": 5.61, "interface_energy_J_per_m2": 2.05, "interface_energy_with_no_reservoir_J_per_m2": 2.33, "values_are": "means over the cells", "cells_without_a_result": 0, "barrier_standard_error_eV": 0.19, "barrier_standard_error_is": "from the 0.27 eV by which such a contact's cells usually scatter", "chemical_potentials_against_the_elements_eV": {"Al": -1.63, "N": -1.63, "Hf": -1.56, "Rh": -0.52}, "cells": [{"contact_face": "(100)", "contact_strains_percent": [0.9, -2.9], "area_angstrom2": 75.2, "formula": "Al81Hf20N81Rh50", "electron_barrier_eV": 3.02, "hole_barrier_eV": 2.59, "interface_energy_J_per_m2": 1.94, "rough_electron_barrier_at_the_opposite_face_eV": 2.8, "k_mesh": [6, 2, 1], "largest_force_eV_per_angstrom": 0.023, "relaxation_settled": true, "thickest_mixed_layer_angstrom": 0.0, "contact_atoms": 70, "contact_atoms_over_3.6_angstrom_from_the_semiconductors": 50, "structure_from_the_learned_potential": {"lattice_angstrom": [[0.0, 5.38, 0.0], [-13.977, -2.69, 0.0], [1.54, 2.88, 36.864]], "species": ["Rh", "Rh", "Rh", "Rh", "Rh", "Rh", "Rh", "Rh", "Rh", "Rh", "Hf", "Hf", "Hf", "Rh", "Rh", "Rh", "Rh", "Hf", "Hf", "Rh", "N", "N", "N", "N", "N", "N", "N", "N", "N", "Al", "Al", "Al", "Al", "Al", "Al", "Al", "Al", "Al", "N", "N", "N", "N", "N", "N", "N", "N", "N", "Al", "Al", "Al", "Al", "Al", "Al", "Al", "Al", "Al", "N", "N", "N", "N", "N", "N", "N", "N", "N", "Al", "Al", "Al", "Al", "Al", "Al", "Al", "Al", "Al", "N", "N", "N", "N", "N", "N", "N", "N", "N", "Al", "Al", "Al", "Al", "Al", "Al", "Al", "Al", "Al", "N", "N", "N", "N", "N", "N", "N", "N", "N", "Al", "Al", "Al", "Al", "Al", "Al", "Al", "Al", "Al", "N", "N", "N", "N", "N", "N", "N", "N", "N", "Al", "Al", "Al", "Al", "Al", "Al", "Al", "Al", "Al", "N", "N", "N", "N", "N", "N", "N", "N", "N", "Al", "Al", "Al", "Al", "Al", "Al", "Al", "Al", "Al", "N", "N", "N", "N", "N", "N", "N", "N", "N", "Al", "Al", "Al", "Al", "Al", "Al", "Al", "Al", "Al", "N", "N", "N", "N", "N", "N", "N", "N", "N", "Al", "Al", "Al", "Al", "Al", "Al", "Al", "Al", "Al", "Rh", "Rh", "Rh", "Rh", "Rh", "Hf", "Hf", "Hf", "Hf", "Hf", "Rh", "Rh", "Rh", "Rh", "Rh", "Rh", "Rh", "Rh", "Rh", "Rh", "Hf", "Hf", "Hf", "Hf", "Hf", "Rh", "Rh", "Rh", "Rh", "Rh", "Rh", "Rh", "Rh", "Rh", "Rh", "Rh", "Rh", "Rh", "Rh", "Rh", "Hf", "Hf", "Hf", "Hf", "Hf", "Rh", "Rh", "Rh", "Rh", "Rh"], "cartesian_positions_angstrom": [[-8.286, -1.243, -14.305], [-8.294, 1.448, -14.295], [-2.692, 1.444, -14.288], [-2.685, 4.141, -14.276], [-5.495, 4.12, -14.265], [-5.49, 1.43, -14.266], [-11.066, -1.256, -14.212], [-13.892, -1.252, -14.208], [-11.058, 1.45, -14.202], [-13.902, 1.453, -14.196], [-12.465, 0.085, -12.348], [-4.198, 2.776, -12.359], [-6.784, 0.094, -12.359], [-6.991, 2.763, -12.345], [-1.39, 2.792, -12.315], [-9.566, 0.098, -12.318], [-4.01, 0.064, -12.333], [-9.713, 2.827, -12.271], [-1.29, 0.148, -12.232], [-12.486, 2.744, -12.218], [-0.026, 0.003, -10.342], [-10.86, 2.695, -10.336], [-3.032, -0.003, -10.326], [-7.825, 2.684, -10.308], [-6.241, 0.001, -10.259], [-4.626, 2.689, -10.243], [-9.326, -0.021, -10.21], [-1.543, 2.665, -10.202], [-12.43, -0.002, -10.206], [-4.648, -0.881, -9.706], [-6.22, 1.809, -9.704], [-12.428, 1.792, -9.681], [-10.881, -0.896, -9.663], [-13.97, -0.902, -9.656], [-3.087, 1.77, -9.651], [-7.784, -0.924, -9.65], [-9.321, 1.74, -9.626], [-1.548, 4.422, -9.617], [-4.649, -0.885, -7.802], [-12.426, 1.804, -7.789], [-6.22, 1.802, -7.798], [-10.872, -0.906, -7.77], [-13.977, -0.908, -7.765], [-7.767, -0.904, -7.768], [-9.324, 1.792, -7.762], [-3.103, 1.783, -7.767], [-1.548, 4.48, -7.757], [-4.662, 2.696, -7.194], [-6.208, 0.006, -7.192], [-12.424, 0.001, -7.18], [-9.321, -0.011, -7.162], [-7.761, 2.687, -7.162], [-10.877, 2.691, -7.159], [-1.552, 2.676, -7.159], [-3.111, -0.002, -7.159], [-13.971, -2.69, -7.154], [-12.424, 0.001, -5.282], [-9.318, -0.002, -5.274], [-10.873, 2.688, -5.272], [-6.21, 0.001, -5.29], [-7.765, 2.687, -5.274], [-3.107, -0.003, -5.273], [-4.661, 2.691, -5.29], [0.001, -0.003, -5.27], [-1.554, 2.688, -5.272], [0.001, 1.793, -4.675], [-10.872, -0.897, -4.676], [-12.424, 1.79, -4.672], [-7.762, -0.896, -4.679], [-9.318, 1.792, -4.674], [-4.662, 4.481, -4.679], [-6.21, 1.792, -4.68], [-1.554, 4.481, -4.673], [-3.11, 1.794, -4.678], [0.0, 1.793, -2.781], [-10.871, -0.897, -2.781], [-12.424, 1.793, -2.781], [-7.765, -0.897, -2.781], [-9.318, 1.793, -2.781], [-4.659, 4.483, -2.781], [-6.212, 1.793, -2.781], [-1.553, 4.483, -2.781], [-3.106, 1.793, -2.781], [-12.424, 0.0, -2.193], [-9.318, 0.0, -2.193], [-10.871, 2.69, -2.193], [-6.212, 0.0, -2.193], [-7.765, 2.69, -2.193], [-3.106, 0.0, -2.193], [-4.659, 2.69, -2.193], [0.0, 0.0, -2.193], [-1.553, 2.69, -2.193], [-12.424, 0.0, -0.294], [-9.318, 0.0, -0.294], [-10.871, 2.69, -0.294], [-6.212, 0.0, -0.294], [-7.765, 2.69, -0.294], [-3.106, 0.0, -0.294], [-4.659, 2.69, -0.294], [0.0, 0.0, -0.294], [-1.553, 2.69, -0.294], [0.0, 1.793, 0.294], [-10.871, -0.897, 0.294], [-12.424, 1.793, 0.294], [-7.765, -0.897, 0.294], [-9.318, 1.793, 0.294], [-4.659, 4.483, 0.294], [-6.212, 1.793, 0.294], [-1.553, 4.483, 0.294], [-3.106, 1.793, 0.294], [0.0, 1.793, 2.193], [-10.871, -0.897, 2.193], [-12.424, 1.793, 2.193], [-7.765, -0.897, 2.193], [-9.318, 1.793, 2.193], [-4.659, 4.483, 2.193], [-6.212, 1.793, 2.193], [-1.553, 4.483, 2.193], [-3.106, 1.793, 2.193], [-12.424, 0.0, 2.781], [-9.318, 0.0, 2.781], [-10.871, 2.69, 2.781], [-6.212, 0.0, 2.781], [-7.765, 2.69, 2.781], [-3.106, 0.0, 2.781], [-4.659, 2.69, 2.781], [0.0, 0.0, 2.781], [-1.553, 2.69, 2.781], [-12.419, 0.0, 4.689], [-9.322, 0.001, 4.688], [-10.87, 2.697, 4.683], [-6.206, -0.003, 4.691], [-7.768, 2.686, 4.69], [-3.109, 0.005, 4.684], [-4.655, 2.694, 4.685], [0.002, -0.005, 4.69], [-1.558, 2.687, 4.691], [0.002, 1.794, 5.253], [-10.869, -0.898, 5.28], [-12.412, 1.795, 5.263], [-7.768, -0.895, 5.253], [-9.33, 1.794, 5.266], [-4.648, 4.482, 5.277], [-6.203, 1.796, 5.255], [-1.563, 4.485, 5.257], [-3.115, 1.792, 5.279], [-7.769, -0.897, 7.155], [-13.973, -0.898, 7.156], [-6.197, 1.796, 7.158], [-1.568, 4.487, 7.162], [-12.4, 1.798, 7.175], [-9.342, 1.798, 7.179], [-4.635, 4.485, 7.2], [-3.126, 1.794, 7.204], [-10.867, -0.896, 7.208], [-13.975, 2.674, 7.687], [-7.765, 2.676, 7.686], [-6.21, -0.003, 7.706], [-1.554, 2.689, 7.713], [-12.432, 0.008, 7.745], [-9.305, 0.01, 7.756], [-4.675, 2.702, 7.794], [-3.091, 0.012, 7.803], [-10.872, 2.704, 7.808], [-7.762, 2.622, 9.574], [-0.002, 5.304, 9.576], [-6.233, -0.037, 9.596], [-1.53, 2.661, 9.608], [-12.473, 0.008, 9.664], [-9.262, 0.018, 9.686], [-4.722, 2.733, 9.765], [-3.051, 0.048, 9.788], [-10.878, 2.75, 9.814], [-0.022, 1.675, 10.182], [-7.735, -1.013, 10.199], [-6.268, 1.702, 10.283], [-1.499, 4.404, 10.304], [-10.87, -0.747, 10.323], [-3.105, 1.913, 10.339], [-12.453, 1.791, 10.335], [-4.668, -0.793, 10.341], [-9.293, 1.818, 10.339], [-13.787, -2.357, 12.556], [-8.075, 3.012, 12.569], [-5.421, 0.269, 12.648], [-2.484, 2.951, 12.668], [-10.948, 0.266, 12.698], [-10.925, 2.951, 12.79], [-2.651, 0.251, 12.813], [-5.243, 2.951, 12.829], [-8.217, 0.314, 12.889], [-13.684, 0.328, 12.9], [-1.154, 1.624, 14.678], [-12.336, -1.072, 14.68], [-9.54, -1.074, 14.681], [-6.743, -1.064, 14.682], [-6.753, 1.645, 14.688], [-3.954, 1.609, 14.692], [-1.148, 4.339, 14.694], [-3.944, 4.304, 14.695], [-12.332, 1.653, 14.703], [-9.547, 1.648, 14.704], [-8.146, 0.289, 16.687], [-5.358, 2.973, 16.694], [-13.734, 0.29, 16.686], [-10.942, 2.982, 16.712], [-2.545, 0.285, 16.699], [-8.151, 2.981, 16.686], [-5.349, 0.281, 16.671], [-13.725, -2.396, 16.69], [-10.939, 0.284, 16.671], [-2.546, 2.969, 16.668], [-6.752, 1.63, 18.649], [-3.949, 4.318, 18.643], [-12.329, 1.633, 18.665], [-9.55, -1.056, 18.664], [-1.146, 1.633, 18.654], [-9.55, 1.632, 18.664], [-6.753, -1.059, 18.65], [-1.148, 4.319, 18.653], [-12.33, -1.055, 18.668], [-3.947, 1.628, 18.644], [-8.154, 0.29, 20.622], [-5.356, 2.978, 20.603], [-13.728, 0.291, 20.63], [-10.945, 2.984, 20.659], [-2.545, 0.288, 20.61], [-8.158, 2.981, 20.643], [-5.346, 0.286, 20.616], [-13.721, -2.398, 20.652], [-10.939, 0.29, 20.672], [-2.55, 2.976, 20.622]]}, "structure_relaxed_in_r2scan": {"lattice_angstrom": [[0.0, 5.38, 0.0], [-13.977, -2.69, 0.0], [1.538, 2.822, 36.898]], "species": ["Rh", "Rh", "Rh", "Rh", "Rh", "Rh", "Rh", "Rh", "Rh", "Rh", "Hf", "Hf", "Hf", "Rh", "Rh", "Rh", "Rh", "Hf", "Hf", "Rh", "N", "N", "N", "N", "N", "N", "N", "N", "N", "Al", "Al", "Al", "Al", "Al", "Al", "Al", "Al", "Al", "N", "N", "N", "N", "N", "N", "N", "N", "N", "Al", "Al", "Al", "Al", "Al", "Al", "Al", "Al", "Al", "N", "N", "N", "N", "N", "N", "N", "N", "N", "Al", "Al", "Al", "Al", "Al", "Al", "Al", "Al", "Al", "N", "N", "N", "N", "N", "N", "N", "N", "N", "Al", "Al", "Al", "Al", "Al", "Al", "Al", "Al", "Al", "N", "N", "N", "N", "N", "N", "N", "N", "N", "Al", "Al", "Al", "Al", "Al", "Al", "Al", "Al", "Al", "N", "N", "N", "N", "N", "N", "N", "N", "N", "Al", "Al", "Al", "Al", "Al", "Al", "Al", "Al", "Al", "N", "N", "N", "N", "N", "N", "N", "N", "N", "Al", "Al", "Al", "Al", "Al", "Al", "Al", "Al", "Al", "N", "N", "N", "N", "N", "N", "N", "N", "N", "Al", "Al", "Al", "Al", "Al", "Al", "Al", "Al", "Al", "N", "N", "N", "N", "N", "N", "N", "N", "N", "Al", "Al", "Al", "Al", "Al", "Al", "Al", "Al", "Al", "Rh", "Rh", "Rh", "Rh", "Rh", "Hf", "Hf", "Hf", "Hf", "Hf", "Rh", "Rh", "Rh", "Rh", "Rh", "Rh", "Rh", "Rh", "Rh", "Rh", "Hf", "Hf", "Hf", "Hf", "Hf", "Rh", "Rh", "Rh", "Rh", "Rh", "Rh", "Rh", "Rh", "Rh", "Rh", "Rh", "Rh", "Rh", "Rh", "Rh", "Hf", "Hf", "Hf", "Hf", "Hf", "Rh", "Rh", "Rh", "Rh", "Rh"], "cartesian_positions_angstrom": [[-8.281, -1.235, -14.316], [-8.285, 1.455, -14.311], [-2.692, 1.455, -14.304], [-2.689, 4.146, -14.294], [-5.494, 4.13, -14.274], [-5.482, 1.441, -14.276], [-11.074, -1.24, -14.226], [-13.88, -1.24, -14.226], [-11.072, 1.453, -14.226], [-13.882, 1.458, -14.22], [-12.465, 0.1, -12.372], [-4.205, 2.784, -12.36], [-6.767, 0.099, -12.359], [-7.024, 2.779, -12.284], [-1.411, 2.797, -12.254], [-9.53, 0.105, -12.255], [-3.973, 0.086, -12.284], [-9.733, 2.814, -12.313], [-1.263, 0.132, -12.278], [-12.485, 2.77, -12.17], [-0.023, 0.002, -10.334], [-10.858, 2.696, -10.334], [-3.051, -0.003, -10.272], [-7.807, 2.689, -10.239], [-6.247, 0.001, -10.251], [-4.622, 2.687, -10.24], [-9.327, -0.011, -10.154], [-1.543, 2.673, -10.152], [-12.429, -0.006, -10.22], [-4.651, -0.883, -9.706], [-6.217, 1.808, -9.7], [-12.426, 1.788, -9.684], [-10.877, -0.899, -9.671], [-13.974, -0.904, -9.666], [-3.085, 1.773, -9.644], [-7.786, -0.916, -9.637], [-9.316, 1.755, -9.62], [-1.553, 4.436, -9.615], [-4.654, -0.888, -7.786], [-12.425, 1.8, -7.783], [-6.214, 1.8, -7.78], [-10.877, -0.907, -7.76], [-13.972, -0.909, -7.757], [-7.763, -0.9, -7.74], [-9.328, 1.8, -7.739], [-3.106, 1.786, -7.745], [-1.545, 4.488, -7.738], [-4.662, 2.696, -7.187], [-6.207, 0.007, -7.185], [-12.424, -0.002, -7.181], [-9.323, -0.008, -7.17], [-7.76, 2.688, -7.164], [-10.879, 2.693, -7.158], [-1.55, 2.679, -7.169], [-3.112, -0.001, -7.162], [-13.969, -2.688, -7.156], [-12.424, 0.004, -5.277], [-9.321, -0.002, -5.27], [-10.874, 2.689, -5.264], [-6.208, 0.002, -5.278], [-7.764, 2.688, -5.267], [-3.107, -0.002, -5.266], [-4.661, 2.693, -5.279], [0.003, -0.002, -5.264], [-1.551, 2.688, -5.27], [0.002, 1.794, -4.68], [-10.873, -0.896, -4.68], [-12.424, 1.791, -4.674], [-7.763, -0.896, -4.684], [-9.317, 1.792, -4.68], [-4.661, 4.482, -4.68], [-6.21, 1.793, -4.682], [-1.554, 4.481, -4.679], [-3.109, 1.794, -4.684], [0.0, 1.793, -2.781], [-10.871, -0.897, -2.781], [-12.424, 1.793, -2.781], [-7.765, -0.897, -2.781], [-9.318, 1.793, -2.781], [-4.659, 4.483, -2.781], [-6.212, 1.793, -2.781], [-1.553, 4.483, -2.781], [-3.106, 1.793, -2.781], [-12.424, 0.0, -2.193], [-9.318, 0.0, -2.193], [-10.871, 2.69, -2.193], [-6.212, 0.0, -2.193], [-7.765, 2.69, -2.193], [-3.106, 0.0, -2.193], [-4.659, 2.69, -2.193], [0.0, 0.0, -2.193], [-1.553, 2.69, -2.193], [-12.424, 0.0, -0.294], [-9.318, 0.0, -0.294], [-10.871, 2.69, -0.294], [-6.212, 0.0, -0.294], [-7.765, 2.69, -0.294], [-3.106, 0.0, -0.294], [-4.659, 2.69, -0.294], [0.0, 0.0, -0.294], [-1.553, 2.69, -0.294], [0.0, 1.793, 0.294], [-10.871, -0.897, 0.294], [-12.424, 1.793, 0.294], [-7.765, -0.897, 0.294], [-9.318, 1.793, 0.294], [-4.659, 4.483, 0.294], [-6.212, 1.793, 0.294], [-1.553, 4.483, 0.294], [-3.106, 1.793, 0.294], [0.0, 1.793, 2.193], [-10.871, -0.897, 2.193], [-12.424, 1.793, 2.193], [-7.765, -0.897, 2.193], [-9.318, 1.793, 2.193], [-4.659, 4.483, 2.193], [-6.212, 1.793, 2.193], [-1.553, 4.483, 2.193], [-3.106, 1.793, 2.193], [-12.424, 0.0, 2.781], [-9.318, 0.0, 2.781], [-10.871, 2.69, 2.781], [-6.212, 0.0, 2.781], [-7.765, 2.69, 2.781], [-3.106, 0.0, 2.781], [-4.659, 2.69, 2.781], [0.0, 0.0, 2.781], [-1.553, 2.69, 2.781], [-12.418, 0.005, 4.682], [-9.323, 0.005, 4.681], [-10.871, 2.7, 4.677], [-6.206, 0.001, 4.682], [-7.768, 2.69, 4.682], [-3.108, 0.008, 4.677], [-4.656, 2.698, 4.677], [0.002, -0.0, 4.682], [-1.558, 2.691, 4.683], [0.003, 1.799, 5.259], [-10.87, -0.895, 5.288], [-12.412, 1.799, 5.272], [-7.769, -0.89, 5.258], [-9.33, 1.798, 5.273], [-4.649, 4.486, 5.281], [-6.204, 1.8, 5.261], [-1.561, 4.49, 5.263], [-3.115, 1.795, 5.283], [-7.769, -0.889, 7.149], [-13.974, -0.892, 7.15], [-6.2, 1.802, 7.153], [-1.567, 4.492, 7.157], [-12.402, 1.803, 7.172], [-9.341, 1.803, 7.174], [-4.638, 4.49, 7.189], [-3.125, 1.8, 7.193], [-10.868, -0.89, 7.203], [-13.975, 2.683, 7.71], [-7.768, 2.686, 7.706], [-6.21, 0.004, 7.724], [-1.554, 2.695, 7.731], [-12.433, 0.013, 7.767], [-9.306, 0.015, 7.776], [-4.674, 2.707, 7.804], [-3.093, 0.017, 7.81], [-10.872, 2.708, 7.826], [-7.762, 2.644, 9.572], [-0.002, 5.326, 9.58], [-6.226, -0.024, 9.598], [-1.535, 2.67, 9.607], [-12.466, 0.009, 9.666], [-9.27, 0.019, 9.684], [-4.708, 2.727, 9.746], [-3.065, 0.039, 9.761], [-10.875, 2.737, 9.795], [-0.024, 1.693, 10.216], [-7.731, -0.993, 10.222], [-6.269, 1.724, 10.27], [-1.501, 4.42, 10.289], [-10.87, -0.769, 10.348], [-3.102, 1.894, 10.34], [-12.459, 1.793, 10.336], [-4.669, -0.807, 10.343], [-9.284, 1.818, 10.34], [-13.805, -2.428, 12.62], [-8.041, 2.93, 12.62], [-5.459, 0.208, 12.671], [-2.451, 2.896, 12.685], [-10.955, 0.225, 12.732], [-10.92, 2.91, 12.835], [-2.648, 0.208, 12.86], [-5.239, 2.902, 12.874], [-8.23, 0.245, 12.936], [-13.675, 0.262, 12.957], [-1.158, 1.57, 14.735], [-12.334, -1.123, 14.714], [-9.541, -1.127, 14.711], [-6.744, -1.123, 14.735], [-6.745, 1.582, 14.741], [-3.951, 1.559, 14.708], [-1.154, 4.284, 14.745], [-3.947, 4.253, 14.712], [-12.329, 1.604, 14.743], [-9.542, 1.596, 14.737], [-8.148, 0.237, 16.711], [-5.347, 2.923, 16.714], [-13.727, 0.239, 16.711], [-10.939, 2.933, 16.731], [-2.553, 0.235, 16.719], [-8.147, 2.933, 16.708], [-5.346, 0.232, 16.694], [-13.73, -2.443, 16.714], [-10.938, 0.235, 16.702], [-2.553, 2.922, 16.695], [-6.752, 1.583, 18.68], [-3.951, 4.271, 18.681], [-12.335, 1.585, 18.694], [-9.543, -1.103, 18.696], [-1.145, 1.588, 18.684], [-9.542, 1.584, 18.692], [-6.754, -1.105, 18.682], [-1.146, 4.275, 18.684], [-12.336, -1.101, 18.697], [-3.948, 1.581, 18.68], [-8.143, 0.238, 20.647], [-5.36, 2.929, 20.632], [-13.732, 0.241, 20.651], [-10.942, 2.932, 20.659], [-2.538, 0.24, 20.635], [-8.156, 2.929, 20.671], [-5.344, 0.239, 20.643], [-13.724, -2.446, 20.68], [-10.939, 0.242, 20.688], [-2.553, 2.929, 20.646]]}}, {"contact_face": "(111)", "contact_strains_percent": [-2.9, -2.9], "area_angstrom2": 25.1, "formula": "Al27Hf6N27Rh18", "electron_barrier_eV": 3.17, "hole_barrier_eV": 2.44, "interface_energy_J_per_m2": 2.16, "rough_electron_barrier_at_the_opposite_face_eV": 2.54, "k_mesh": [6, 6, 1], "largest_force_eV_per_angstrom": 0.029, "relaxation_settled": true, "thickest_mixed_layer_angstrom": 0.0, "contact_atoms": 24, "contact_atoms_over_3.6_angstrom_from_the_semiconductors": 16, "structure_from_the_learned_potential": {"lattice_angstrom": [[0.0, 5.38, 0.0], [-4.659, -2.69, 0.0], [-0.012, 1.806, 36.447]], "species": ["Hf", "Rh", "Rh", "Rh", "Rh", "Rh", "Rh", "Hf", "N", "N", "N", "Al", "Al", "Al", "N", "N", "N", "Al", "Al", "Al", "N", "N", "N", "Al", "Al", "Al", "N", "N", "N", "Al", "Al", "Al", "N", "N", "N", "Al", "Al", "Al", "N", "N", "N", "Al", "Al", "Al", "N", "N", "N", "Al", "Al", "Al", "N", "N", "N", "Al", "Al", "Al", "N", "N", "N", "Al", "Al", "Al", "Rh", "Rh", "Rh", "Hf", "Hf", "Rh", "Rh", "Rh", "Hf", "Rh", "Rh", "Rh", "Hf", "Rh", "Rh", "Rh"], "cartesian_positions_angstrom": [[-3.105, 3.588, -14.588], [-3.123, 0.925, -14.527], [-0.741, 2.241, -14.526], [-0.79, 4.899, -14.525], [-0.013, 0.838, -12.34], [-2.371, -0.405, -12.34], [-2.27, 2.256, -12.339], [-4.657, 0.898, -11.98], [-1.5, 2.728, -10.276], [-3.168, 0.023, -10.276], [-4.65, 2.62, -10.275], [-1.607, -0.866, -9.661], [-0.004, 1.727, -9.661], [-3.05, 1.819, -9.66], [-0.001, 1.782, -7.78], [-1.561, -0.892, -7.779], [-3.097, 1.796, -7.779], [-4.659, 2.684, -7.166], [-3.111, 0.001, -7.166], [-1.549, 2.691, -7.166], [-3.108, -0.0, -5.279], [-0.0, -0.003, -5.28], [-1.552, 2.69, -5.279], [-0.0, 1.791, -4.674], [-1.554, 4.482, -4.674], [-3.106, 1.793, -4.674], [0.0, 1.793, -2.781], [-1.553, 4.483, -2.781], [-3.106, 1.793, -2.781], [-3.106, 0.0, -2.193], [0.0, 0.0, -2.193], [-1.553, 2.69, -2.193], [-3.106, 0.0, -0.294], [0.0, 0.0, -0.294], [-1.553, 2.69, -0.294], [0.0, 1.793, 0.294], [-1.553, 4.483, 0.294], [-3.106, 1.793, 0.294], [0.0, 1.793, 2.193], [-1.553, 4.483, 2.193], [-3.106, 1.793, 2.193], [-3.106, 0.0, 2.781], [0.0, 0.0, 2.781], [-1.553, 2.69, 2.781], [-3.106, 0.0, 4.692], [0.0, 0.0, 4.688], [-1.553, 2.69, 4.675], [-0.008, 1.796, 5.268], [-1.551, 4.476, 5.267], [-3.1, 1.799, 5.267], [-1.549, 4.468, 7.176], [-3.094, 1.805, 7.176], [-0.015, 1.799, 7.176], [-3.106, 0.002, 7.716], [0.0, 0.001, 7.736], [-1.553, 2.691, 7.796], [-3.106, 0.0, 9.596], [0.0, 5.38, 9.633], [-1.554, 2.69, 9.796], [-1.566, -0.834, 10.282], [-4.599, -0.916, 10.283], [-3.154, 1.751, 10.284], [-1.572, -0.007, 12.699], [-3.898, -1.324, 12.701], [-3.874, 1.351, 12.703], [-1.561, 2.697, 12.789], [-3.117, 0.011, 14.997], [-3.116, 2.69, 15.026], [-0.778, 1.357, 15.025], [-0.793, 4.048, 15.025], [-0.011, 0.012, 17.326], [-0.008, 2.704, 17.307], [-2.335, 1.352, 17.307], [-2.342, -1.337, 17.308], [-1.564, 2.703, 19.627], [-1.56, 0.014, 19.6], [-3.89, -1.337, 19.6], [-3.895, 1.356, 19.601]]}, "structure_relaxed_in_r2scan": {"lattice_angstrom": [[0.0, 5.38, 0.0], [-4.659, -2.69, 0.0], [-0.002, 1.807, 36.462]], "species": ["Hf", "Rh", "Rh", "Rh", "Rh", "Rh", "Rh", "Hf", "N", "N", "N", "Al", "Al", "Al", "N", "N", "N", "Al", "Al", "Al", "N", "N", "N", "Al", "Al", "Al", "N", "N", "N", "Al", "Al", "Al", "N", "N", "N", "Al", "Al", "Al", "N", "N", "N", "Al", "Al", "Al", "N", "N", "N", "Al", "Al", "Al", "N", "N", "N", "Al", "Al", "Al", "N", "N", "N", "Al", "Al", "Al", "Rh", "Rh", "Rh", "Hf", "Hf", "Rh", "Rh", "Rh", "Hf", "Rh", "Rh", "Rh", "Hf", "Rh", "Rh", "Rh"], "cartesian_positions_angstrom": [[-3.112, 3.587, -14.548], [-3.117, 0.923, -14.531], [-0.749, 2.243, -14.528], [-0.795, 4.903, -14.534], [-0.025, 0.846, -12.337], [-2.364, -0.411, -12.334], [-2.283, 2.251, -12.336], [-4.658, 0.892, -11.99], [-1.505, 2.724, -10.248], [-3.16, 0.024, -10.245], [-4.652, 2.631, -10.249], [-1.604, -0.865, -9.661], [-0.002, 1.732, -9.66], [-3.053, 1.822, -9.66], [-0.001, 1.785, -7.761], [-1.559, -0.892, -7.761], [-3.099, 1.797, -7.761], [-4.658, 2.685, -7.17], [-3.11, 0.002, -7.171], [-1.549, 2.692, -7.17], [-3.107, 0.001, -5.272], [0.0, -0.002, -5.272], [-1.552, 2.691, -5.272], [0.0, 1.793, -4.679], [-1.554, 4.484, -4.679], [-3.105, 1.794, -4.679], [0.0, 1.793, -2.781], [-1.553, 4.483, -2.781], [-3.106, 1.793, -2.781], [-3.106, 0.0, -2.193], [0.0, 0.0, -2.193], [-1.553, 2.69, -2.193], [-3.106, 0.0, -0.294], [0.0, 0.0, -0.294], [-1.553, 2.69, -0.294], [0.0, 1.793, 0.294], [-1.553, 4.483, 0.294], [-3.106, 1.793, 0.294], [0.0, 1.793, 2.193], [-1.553, 4.483, 2.193], [-3.106, 1.793, 2.193], [-3.106, 0.0, 2.781], [0.0, 0.0, 2.781], [-1.553, 2.69, 2.781], [-3.106, 0.0, 4.686], [0.0, 0.0, 4.68], [-1.553, 2.69, 4.67], [-0.008, 1.795, 5.272], [-1.55, 4.476, 5.272], [-3.101, 1.799, 5.272], [-1.548, 4.469, 7.17], [-3.096, 1.805, 7.17], [-0.015, 1.796, 7.17], [-3.106, 0.0, 7.727], [0.0, 0.0, 7.755], [-1.553, 2.691, 7.807], [-3.105, -0.0, 9.59], [0.0, 5.38, 9.645], [-1.554, 2.69, 9.771], [-1.569, -0.839, 10.294], [-4.601, -0.908, 10.291], [-3.146, 1.748, 10.294], [-1.58, -0.016, 12.72], [-3.911, -1.338, 12.716], [-3.877, 1.349, 12.713], [-1.561, 2.693, 12.834], [-3.12, 0.006, 14.985], [-3.12, 2.692, 15.05], [-0.781, 1.347, 15.047], [-0.786, 4.046, 15.048], [-0.009, 0.007, 17.356], [-0.002, 2.695, 17.324], [-2.343, 1.343, 17.32], [-2.341, -1.332, 17.324], [-1.559, 2.696, 19.622], [-1.565, 0.004, 19.632], [-3.891, -1.329, 19.632], [-3.887, 1.358, 19.635]]}}], "notes_on_the_results": {"notes": ["the search could add or remove atoms at the chemical potentials given, as if from a reservoir, and the interface energy includes what that gained; had the two crystals been their only source, with pure elements left over, the same cells would give 2.33 J/m², or less if those elements reacted in turn"]}, "run_times": ["structure search with the learned potential PET-MAD, 3 runs (78 to 232 atoms): 299 to 1,418 s each on 16 vCPUs (AMD EPYC, Intel Xeon).", "r²SCAN relaxation in our DFT code, 2 runs (78 to 232 atoms): 169 to 1,054 s each on 16 vCPUs (AMD EPYC).", "r²SCAN single point in our DFT code (232 atoms): 1,541 s on 16 vCPUs (AMD EPYC).", "r²SCAN single point in our DFT code (78 atoms): 59 s on 16 vCPUs (AMD EPYC)."]}